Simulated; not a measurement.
{"formula": "Ge2SeS", "space_group": "R3m", "property": "a calculation that gave no result", "of": {"calculation": "a switching path"}, "method": {"name": "a switching path, for the crystal as relaxed in r²SCAN+rVV10", "program": "The DFT code for the ground state"}, "caution": "The crystal's structure or ground state is in some doubt; see the notes after the results.", "structure": {"cell": {"a": 3.591, "c": 26.787}, "sites": [["Ge", "3a", 0, 0, 0], ["Ge", "3a", 0, 0, 0.164], ["Se", "3a", 0, 0, 0.5513], ["S", "3a", 0, 0, 0.3819]], "relaxed_in": "r²SCAN+rVV10", "starting_structure": "a calculated one from the Alexandria database"}, "ground_state": {"method": "r²SCAN+rVV10", "program": "dft", "energy_above_hull_meV_per_atom": 96, "magnetic_order": "none"}, "notes_on_the_results": {"notes": ["The polarisation would be the change from a reference, a non-polar structure halfway to the reversed crystal, and each one that DFT was given couldn't be relaxed, or changed too far as it relaxed. The search found only far references, which take a large shear, or a shift of over 1.2 Å for some atom or 0.56 Å as a root mean square. A real crystal may well not switch by so long a route.", "The remaining notes are on the crystal's structure and ground state.", "Another structure of this formula, one from the Materials Project in space group Pmc2_1, lies 65 meV per atom below the crystal.", "In r²SCAN+rVV10, a gap as narrow as this crystal's is often half the real one, or less."]}, "run_times": {"this_calculation": ["The learned potential PET-OMat, screening of polarisation-switching paths (4 atoms, 2 paths): 9 s on 4 vCPUs (Intel Xeon).", "r²SCAN+rVV10 relaxation, 2 runs (4 atoms): 18 s (240 k-points, 6 steps) and 25 s (192 k-points, 14 steps) on 4 vCPUs (AMD EPYC).", "r²SCAN+rVV10 relaxation, 4 runs (4 atoms): from 11 s (500 k-points, 5 steps) to 89 s (2,464 k-points, 11 steps) on 16 vCPUs (AMD EPYC), summing to 2.1 min.", "r²SCAN+rVV10 relaxation, unconverged (4 atoms, 192 k-points, 30 steps): 36 s on 16 vCPUs (AMD EPYC).", "Together these used 47 vCPU-minutes."]}}